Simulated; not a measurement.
{"formula": "AgCd2InS4", "space_group": "I-42m", "property": "point defect", "of": {"defect": "S vacancy"}, "method": {"name": "DD-RSH-CAM supercell at one k-point, with the atoms held where r²SCAN+rVV10 left them after a search in PBEsol, and corrected for its size", "program": "VASP 6.6.1, with our DFT code for the band gap and the permittivities, and pydefect 0.10.1 for the correction", "known_error": "Seven anion vacancies' levels were 0.2 eV from measured ones on average."}, "notes": ["Charges from +2 to −2 were calculated, in a supercell of 48 atoms whose images lie 10.9 Å apart. There, at one mean-value k-point, away from Γ, VASP relaxed 13 defect structures with PBEsol, and then, with r²SCAN+rVV10, the best at each charge that the defect held. A relaxation stops, often at its first step in the second functional, once it is predicted to gain under 4 meV more in the first or 8 meV in the second, and that gain is counted. One that runs out of steps may have up to 50 meV left. The size correction (after Kumagai and Oba) uses a static permittivity of 9.1 to 9.3 by axis.", "Only the nearest neighbours are listed, so longer bonds may be left out.", "The remaining notes are on the crystal's structure and ground state.", "r²SCAN+rVV10 puts Cu's and Ag's filled d levels too high, so such a compound's gap is typically 0.6 to 1.1 eV too narrow, and can close."], "structure": {"cell": {"a": 5.864, "c": 11.463}, "sites": [["Ag", "2a", 0, 0, 0], ["Cd", "4d", 0, 0.5, 0.25], ["In", "2b", 0, 0, 0.5], ["S", "8i", 0.2444, 0.2444, 0.377]], "relaxed_in": "r²SCAN+rVV10", "starting_structure": "a calculated one from the Alexandria database"}, "values": {"host_band_gap_eV": 2.3, "stable_charges": [2, 0], "transition_levels": [{"charges": "+2/0", "above_valence_band_eV": 1.13, "below_conduction_band_eV": 1.16}]}, "ground_state": {"method": "r²SCAN+rVV10", "program": "our DFT code", "energy_above_hull_meV_per_atom": 5, "magnetic_order": "none"}, "notes_on_the_results": {"notes": ["VASP then ran DD-RSH-CAM on six of the defect's structures and on the perfect cell, with the atoms held. Those are the states that were stable in r²SCAN or might become so, and the hybrid hasn't tested any other charge. The valence-band top is the perfect cell's highest level, moved by r²SCAN's step from its k-point to the true top, and the gap of 2.3 eV is DD-RSH-CAM's by our DFT code. DD-RSH-CAM's share of exact exchange falls from 100% at short range to 17% at long range, which is the inverse of the crystal's electronic permittivity, and is half way between at 0.4 Å.", "As the Fermi level rises through the gap, the defect's charge goes from +2 to 0. (+2/0) lies 1.13 eV above the valence-band top and 1.16 eV below the conduction-band bottom. It takes more than one electron at once (negative U), and there the charge +1 lies 0.35 eV higher. No negative state was found to be stable in the gap (though the crossing (0/−1) lies only 0.40 eV inside the conduction band).", "Counting from the valence-band top, the study from r²SCAN+rVV10's energies, in HSE06's gap of 1.8 eV, has (+2/0) at 0.54 eV. That puts (+2/0) 1.22 eV below HSE06's conduction-band bottom.", "At a charge of +2, its nearest In (at first 2.47 Å away) moves about 0.7 Å outwards, its 2 nearest Cd (at first 2.53 Å away) move about 0.65 Å outwards, and its nearest Ag (at first 2.55 Å away) moves about 0.6 Å outwards. At a charge of 0, one Ag atom nearby moves 1.0 Å towards the site, and then has 3 S at 2.78 to 2.83 Å, 1 In at 2.88 Å and 2 Cd at 2.98 to 3.05 Å."]}, "run_times": {"this_property": ["Our DFT code, r²SCAN DFPT permittivity and Born charges with their ground state (8 atoms, 147 k-points, 8×8×8 k-mesh for the density and further k-points of its own for the field's response): 34 s on 16 vCPUs (AMD EPYC).", "Our DFT code, RPA@r²SCAN dielectric matrix at one q-point with its ground state (8 atoms, 4 k-points, 822 empty bands, 150 eV screening cutoff): 16 s on 16 vCPUs (AMD EPYC).", "Our DFT code, DD-RSH-CAM single point (8 atoms, 75 k-points): 41 s on 16 vCPUs (AMD EPYC).", "Our DFT code, r²SCAN single point, 2 runs (8 atoms): 9 s (75 k-points) and 10 s (200 k-points) on 4 vCPUs (AMD EPYC).", "Our DFT code, r²SCAN single point with band energies, 3 runs (8 atoms): from 7 s (75 k-points, bands at 3 k-points) to 15 s (75 k-points, bands at 49 k-points) on 4 vCPUs (AMD EPYC), summing to 32 s.", "Our DFT code, HSE06 single point (8 atoms, 75 k-points): 25 s on 16 vCPUs (AMD EPYC).", "Our DFT code, r²SCAN DFPT Γ-point phonons, permittivity and Born charges with their ground state (8 atoms, 147 k-points, 8×8×8 k-mesh for the density and further k-points of its own for the field's response): 71 s on 16 vCPUs (AMD EPYC).", "pydefect, finite-size charge corrections, 22 runs: 2 to 4 s each on 4 vCPUs, summing to 51 s.", "Its runs, timed or not, include those on the perfect crystal, and the semilocal search for the defect's structures."]}}